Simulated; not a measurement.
{"property": "binding energies and charge levels of a defect pair", "host": "silicon", "formula": "Si", "space_group": "Fd-3m", "defect": "Al on a site of Si next to Pt on a site of Si", "symbol": "Al_Si–Pt_Si", "method": "The defects' values and the gaps are calculated by DFT, and not measured. The main ones are the hybrid HSE06's, with r²SCAN's beside them where those were obtained. The program is the DFT code, a plane-wave PAW code, at 420 eV, with one mean-value k-point in each supercell. In every functional the cell is held at r²SCAN's lattice, and the host's sites and the distances between them are r²SCAN's. At each charge r²SCAN relaxed many starts in the small cell (sites, bonds made or broken, spins and random moves), and the best of those in the main cell. HSE06 then relaxed the best few at the charges that might be stable, with further starts where a carrier might settle on one atom. In the main cell the lowest states' energies add r²SCAN's change from that k-point to a 2×2×2 mesh. Charged cells have Kumagai and Oba's correction (Phys. Rev. B 89, 195205), by our own code, with the static permittivity. Band edges are the perfect crystal's in the same functional, a hybrid's from a coarse mesh plus r²SCAN's change to a fine one, and they aren't shifted to the measured gap. As a check of the size, r²SCAN's lowest structures were relaxed again in the large cell. There is no spin–orbit coupling, dispersion term or vibrational energy. Each run's spin is collinear and fixed. Open shells with no net spin were tried only on dangling bonds in a covalent crystal, or where some moments had turned over by themselves. Holes on separate anions were mostly tried only with parallel spins, so their net spin is undecided.", "known_error": "Against 60 measured levels of pairs, most of them in Si and none a deep one in an oxide, this method's HSE06 missed by 0.09 eV on average and by at most 0.42, so close levels or spins may be in the wrong order, and 14 of the 60 came out metastable or at or beyond a band's edge. Against 18 measured binding energies HSE06 missed by 0.21 eV on average and by at most 0.74, nearly always binding too strongly. Other functionals' values weren't checked against measurements. Levels in wide-gap oxides and nitrides are probably less sure, since they move with the share of exact exchange. The large cell moved about 95% of r²SCAN's levels and bindings by 0.09 eV or less, though it tends to move a layered host's further. Searching 61 defects again, with three times the random moves, found a lower state in HSE06 for 5 of them, by 0.2 to 0.5 eV, and at 7 of 183 stable charges.", "definitions": "The two parts are nearest neighbours of their kinds of site, and an interstitial lies beside its partner or on an atom beside it. A binding energy is the separate parts' energy less the pair's, so it's positive where they attract. At a fixed charge the parts share it in the cheapest way that their counted states allow, which may leave a hole (h⁺) or an electron (e⁻) to the crystal. At a given Fermi level each has its own stable charge, and electrons come and go at that level. A neutral defect is the lowest of its neutral state and its charged ones with their carriers given to the crystal, at the band's edge or self-trapped. Each charge has the lowest sites, shape and spin that were found for it, so a level may join states on unlike sites. Levels are thermodynamic. Stable charges, structures and unlabelled values are HSE06's. A level at or just beyond an edge is of a localised state, and may lie inside the real gap, above all where HSE06's is too narrow. Another functional's values are for the same charges, from its own valence band, and may lie outside its own gap. They're left out where no such state was obtained in it, or its lowest isn't counted. A state isn't counted if a carrier has over 30% of its weight spread on the far half of the atoms, so shallow, hydrogen-like levels are missing, and such a donor or acceptor shows as charged across the gap. Nor is one in which the host breaks down at an extreme charge, by joining its anions with more holes than the parts bring or by further atoms leaving their sites, though most that have a milder charge's shape do count, as do most pairs with v_O at +2. Such states weren't searched in full. A state's energy is its cell's less the perfect cell's, with its electrons exchanged at the valence band's top and no reservoir for its atoms. Its nearest atoms are in Å from its middle. An atom's moment is the spin in its share of the cell, which can be a neighbour's dangling bond's. A small v is a vacancy.", "notes_with_values_in_HSE06_unless_they_name_another_method": ["Some of these results are doubtful; see the notes after them."], "band_gap_eV": {"HSE06": 1.14, "r2SCAN": 0.77}, "binding_energies": {"at_fixed_charge": [{"reaction": "Al_Si(-1) + Pt_Si(+2) → Al_Si–Pt_Si(+1)", "binding_eV": {"HSE06": 1.23, "r2SCAN": 1.12, "r2SCAN_in_the_large_cell": 1.1}}, {"reaction": "Al_Si(-1) + Pt_Si(+1) → Al_Si–Pt_Si(0)", "binding_eV": {"HSE06": 0.94, "r2SCAN": 0.85, "r2SCAN_in_the_large_cell": 0.83}}, {"reaction": "Al_Si(-1) + Pt_Si(0) → Al_Si–Pt_Si(-1)", "binding_eV": {"HSE06": 0.67, "r2SCAN": 0.6, "r2SCAN_in_the_large_cell": 0.6}}], "by_fermi_level_in_HSE06": [{"fermi_level": "the valence band's top", "reaction": "Al_Si(-1) + Pt_Si(+2) → Al_Si–Pt_Si(+1)", "binding_eV": {"HSE06": 1.23}}, {"fermi_level": "mid-gap", "reaction": "Al_Si(-1) + Pt_Si(0) → Al_Si–Pt_Si(0) + e⁻", "binding_eV": {"HSE06": 0.75}}, {"fermi_level": "the conduction band's bottom", "reaction": "Al_Si(-1) + Pt_Si(-1) → Al_Si–Pt_Si(-1) + e⁻", "binding_eV": {"HSE06": 0.37}}], "between_neutral_defects_in_HSE06": {"binding_eV": {"HSE06": 1.32}, "with_their_carriers_in_the_crystal": ["Al_Si(-1)"]}}, "stable_charges_in_HSE06": [1, 0, -1], "charge_transition_levels": [{"transition": "(+1/0)", "above_valence_band_eV": {"HSE06": 0.34, "r2SCAN": 0.21, "r2SCAN_in_the_large_cell": 0.24}, "below_conduction_band_in_HSE06_eV": 0.8}, {"transition": "(0/-1)", "above_valence_band_eV": {"HSE06": 0.65, "r2SCAN": 0.52, "r2SCAN_in_the_large_cell": 0.49}, "below_conduction_band_in_HSE06_eV": 0.49}], "parts_alone": {"Al_Si": {"stable_charges_in_HSE06": [-1], "charge_transition_levels": []}, "Pt_Si": {"stable_charges_in_HSE06": [2, 1, 0, -1], "charge_transition_levels": [{"transition": "(+2/+1)", "above_valence_band_eV": {"HSE06": 0.05, "r2SCAN": -0.06, "r2SCAN_in_the_large_cell": -0.04}, "below_conduction_band_in_HSE06_eV": 1.09}, {"transition": "(+1/0)", "above_valence_band_eV": {"HSE06": 0.38, "r2SCAN": 0.27, "r2SCAN_in_the_large_cell": 0.26}, "below_conduction_band_in_HSE06_eV": 0.76}, {"transition": "(0/-1)", "above_valence_band_eV": {"HSE06": 0.84, "r2SCAN": 0.63, "r2SCAN_in_the_large_cell": 0.67}, "below_conduction_band_in_HSE06_eV": 0.3}]}}, "states": [{"method": "HSE06, with r²SCAN's change to the finer mesh in its energy", "charge": 1, "stable_for_fermi_levels_eV": [0.0, 0.34], "net_spin_μB": 0, "structure": "One Pt lies on a 4-fold site of Si, with 3 Si at 2.36 Å and 1 Al at 2.45 Å. One Al lies on a 4-fold site of Si, with 3 Si at 2.44 Å and 1 Pt at 2.45 Å. Those two atoms are 2.45 Å apart.", "energy_eV": {"HSE06": -11790.097}, "of_which_Kumagai_Oba_correction_eV": 0.12, "nearest_atoms": ["Pt -0.71 -0.71 0.71", "Al 0.71 0.71 -0.71", "Si -2.03 -2.03 -0.73", "Si 0.73 -2.03 2.03", "Si -2.03 0.74 2.03", "Si 2.10 2.10 0.74", "Si -0.74 2.10 -2.10", "Si 2.10 -0.74 -2.10"]}, {"method": "HSE06, with r²SCAN's change to the finer mesh in its energy", "charge": 0, "stable_for_fermi_levels_eV": [0.34, 0.65], "net_spin_μB": 1, "structure": "One Al lies on a 4-fold site of Si, with 3 Si at 2.43 to 2.45 Å and 1 Pt at 2.44 Å. One Pt lies on a 4-fold site of Si, with 3 Si at 2.34 to 2.35 Å and 1 Al at 2.44 Å. Those two atoms are 2.44 Å apart. Its largest moments, in μB, are 0.21 on Si and 0.20 on Pt.", "energy_eV": {"HSE06": -11789.757}, "of_which_Kumagai_Oba_correction_eV": 0, "nearest_atoms": ["Al -0.73 -0.72 -0.66", "Pt 0.73 0.72 0.66", "Si 1.88 -0.78 2.04", "Si -0.77 1.90 2.01", "Si 1.99 2.03 -0.84", "Si -2.15 -2.14 0.70", "Si -2.14 0.67 -2.10", "Si 0.66 -2.12 -2.10"]}, {"method": "HSE06, with r²SCAN's change to the finer mesh in its energy", "charge": -1, "stable_for_fermi_levels_eV": [0.65, 1.14], "net_spin_μB": 0, "structure": "One Al lies on a 4-fold site of Si, with 1 Pt at 2.43 Å and 3 Si at 2.44 to 2.46 Å. One Pt lies 0.32 Å from a 4-fold site of Si, with 3 Si at 2.31 to 2.33 Å and 1 Al at 2.43 Å. Those two atoms are 2.43 Å apart.", "energy_eV": {"HSE06": -11789.107}, "of_which_Kumagai_Oba_correction_eV": 0.066, "nearest_atoms": ["Al -0.76 -0.72 -0.63", "Pt 0.76 0.72 0.63", "Si 1.68 -0.84 2.05", "Si -0.82 1.73 1.99", "Si 1.90 1.99 -0.96", "Si -2.22 -2.19 0.66", "Si -2.20 0.59 -2.12", "Si 0.56 -2.16 -2.12"], "next_state_found": {"method": "HSE06, with r²SCAN's change to the finer mesh in its energy", "higher_by_eV": {"HSE06": 0.09}, "net_spin_μB": 2, "structure": "One Al lies on a 4-fold site of Si, with 1 Pt at 2.42 Å and 3 Si at 2.44 to 2.45 Å. One Pt lies on a 4-fold site of Si, with 3 Si at 2.33 Å and 1 Al at 2.42 Å. Those two atoms are 2.42 Å apart. Its largest moments, in μB, are 0.43 on Pt, 0.23 on Si, 0.22 on Si and 0.22 on Si."}}, {"method": "HSE06, with r²SCAN's change to the finer mesh in its energy", "charge": -2, "stable_for_fermi_levels_eV": null, "net_spin_μB": 1, "structure": "One Al lies on a 4-fold site of Si, with 1 Pt at 2.40 Å and 3 Si at 2.45 to 2.46 Å. One Pt lies 0.33 Å from a 4-fold site of Si, with 3 Si at 2.30 to 2.31 Å and 1 Al at 2.40 Å. Those two atoms are 2.40 Å apart. Its largest moments, in μB, are 0.23 on Pt, 0.16 on Si and 0.13 on Si.", "energy_eV": {"HSE06": -11787.855}, "of_which_Kumagai_Oba_correction_eV": 0.326}], "search": {"charges_tried": [-5, -4, -3, -2, -1, 0, 1, 2, 3], "r2SCAN_relaxations_in_the_small_cell": 445, "r2SCAN_relaxations_in_the_main_cell": 18, "HSE06_relaxations": 8}, "host_crystal": {"lattice": "relaxed in r²SCAN", "primitive_cell_Å": ["0.0000 2.7221 -2.7221", "-2.7221 -2.7221 0.0000", "0.0000 2.7221 2.7221"], "atoms_Å": ["Si -2.0415 0.6805 -2.0416", "Si -0.6805 2.0416 2.0416"], "static_permittivity_in_r2SCAN_xx_yy_zz": [11.7, 11.7, 11.7], "supercells": {"small": {"atoms": 64, "nearest_image_Å": 10.9}, "main": {"atoms": 216, "nearest_image_Å": 16.3, "matrix": [[-3, -6, -3], [-3, 0, 3], [-3, 0, -3]], "k_point": [0.23, -0.23, -0.25]}, "large": {"atoms": 512, "nearest_image_Å": 21.8}}}, "notes_on_the_results": {"notes_with_values_in_HSE06_unless_they_name_another_method": ["Al_Si–Pt_Si(-1) has another spin within 0.1 eV, so its spin is undecided.", "Pt_Si(0) has another spin within 0.1 eV, so its spin is undecided.", "Pt_Si(-1) has another spin within 0.1 eV, so its spin is undecided."]}, "run_times": ["search of many r²SCAN relaxations, four at a time, in the small cell, 13 runs (64 atoms): 233 to 1,119 s each on 16 vCPUs (AMD EPYC).", "r²SCAN relaxation, in the main cell, 22 runs: 70 to 515 s each on 8 vCPUs (AMD EPYC).", "HSE06 band edges, in the primitive cell (2 atoms): 7 s on 32 vCPUs (AMD EPYC).", "r²SCAN band edges, in the primitive cell, 2 runs (2 atoms): 6 to 14 s each on 32 vCPUs (AMD EPYC).", "HSE06 relaxation, in the main cell, 9 runs: 7 to 25 s each on one H100.", "r²SCAN single point, in the main cell on 2×2×2 k-points, 16 runs: 87 to 302 s each on 16 vCPUs (AMD EPYC).", "r²SCAN single point, in the main cell, 5 runs: 46 to 157 s each on 8 vCPUs (AMD EPYC).", "r²SCAN relaxation, in the large cell: 113 s on 32 vCPUs (AMD EPYC).", "r²SCAN relaxation, in the large cell, 4 runs: 9 to 32 s each on one H100."]}